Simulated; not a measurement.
{"formula": "Sn4SbTe5", "space_group": "I4/m", "property": "Bader charges", "method": {"name": "r²SCAN+rVV10, with Bader's analysis of the density", "program": "our DFT code", "known_error": "In our tests on over 100 crystals, our DFT code's and VASP's mean charges of an element differed by 0.01 e in the median, and by about 0.3 e at most, in perchlorates, where our DFT code's match a calculation with all the electrons."}, "notes": ["Sites are numbered by element in the order of the structure's list, and are given only where an element's atoms differ by 0.05 e or more.", "A Bader charge is not an oxidation state: in a salt it's usually smaller, and in an alloy it also counts how the atoms share the space.", "Our own script averages the atoms' charges, and gives any maximum of the density on a bond between two like atoms of a non-metal or metalloid to those atoms.", "Electrons between the atoms, as in an electride, count as an atom's unless the density has a maximum there.", "The values leave out spin–orbit coupling."], "structure": {"cell": {"a": 9.959, "c": 6.342}, "sites": [["Sn", "8h", 0.1998, 0.4007, 0], ["Sb", "2a", 0, 0, 0], ["Te", "2b", 0, 0, 0.5], ["Te", "8h", 0.0989, 0.7024, 0]], "relaxed_in": "r²SCAN+rVV10", "starting_structure": "a calculated one from the Alexandria database"}, "values": {"mean_charges_e": {"Sn": 0.65, "Sb": 0.37, "Te": -0.6}, "charges_of_unlike_sites_e": {"Te1": -0.54, "Te2": -0.61}, "mean_basin_volumes_Å3": {"Sn": 26.0, "Sb": 28.4, "Te": 36.5}}, "ground_state": {"method": "r²SCAN+rVV10", "program": "our DFT code", "energy_above_hull_meV_per_atom": 53, "magnetic_order": "none"}, "run_times": {"this_property": ["Our DFT code, r²SCAN+rVV10 single point with Bader charges (10 atoms, 320 k-points): 13 s on 16 vCPUs (AMD EPYC)."]}}